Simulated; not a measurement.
{"formula": "Ca2CrN3", "space_group": "P-1", "property": "lattice thermal conductivity", "of": {"temperature_K": 600}, "method": {"name": "the phonons' Boltzmann equation with three-phonon, four-phonon and isotope scattering, and wave-like tunnelling between branches, on forces from r²SCAN", "program": "The DFT code, phono3py 4.13 and FourPhonon 1.3, with our own scripts for the force constants", "known_error": "In our test of r²SCAN near 300 K on 44 crystals that are bonded in three dimensions, it lay typically 13% above single crystals' measured values and 50% above polycrystals', and one in ten was off by a factor of 2."}, "notes": ["The conductivity is a mean over directions, for the perfect lattice as it is at 0 K, whether or not that survives to this temperature.", "The force constants were fitted to the forces in 142 randomly displaced supercells, with Born charges found by perturbation theory with r²SCAN.", "The strongest bonds set the cubic forces' share, which says little of a loosely held atom.", "The carriers' medians are weighted by the heat that each mode carries, and that of the free path needn't be the product of the other two. These medians follow whichever modes still carry the heat, so more scattering can raise them.", "Branches are counted from the lowest at each wavevector.", "The phonons' mesh has 729 wavevectors, and a listed mode's share of the heat is that of all its equivalent wavevectors together. The modes nearest Γ also stand for the longer waves that the mesh misses, so their shares, and those of the lowest frequencies, depend on the mesh.", "Tunnelling between branches is in the conductivity, and is left out of the shares of the heat and of the medians.", "The grains' walls are taken to scatter every phonon. The values by axis within one grain have the bulk crystal's tunnelling.", "An element's sites are numbered in the order in which the structure lists them.", "Wavevectors q are in the reciprocal axes of the conventional cell."], "structure": {"cell": {"a": 5.528, "b": 5.698, "c": 6.299, "alpha": 72.66, "beta": 67.87, "gamma": 63.8}, "sites": [["Ca", "2i", 0.0882, 0.186, 0.1749], ["Ca", "2i", 0.3435, 0.5523, 0.3011], ["Cr", "2i", 0.3546, 0.0592, 0.6885], ["N", "2i", 0.1083, 0.3659, 0.7455], ["N", "2i", 0.3094, 0.9001, 0.4921], ["N", "2i", 0.406, 0.8289, 0.9248]], "relaxed_in": "r²SCAN", "starting_structure": "a measured one from the Crystallography Open Database"}, "values": {"conductivity_W_per_m_K": 3.2, "conductivity_by_axis_W_per_m_K": {"a": 2.2, "b": 3.2, "c": 3.5}, "principal_conductivities_W_per_m_K": [2.2, 3.4, 3.8], "isotopically_pure_conductivity_W_per_m_K": 3.2, "conductivity_in_100_nm_grains_W_per_m_K": 2.7, "conductivity_by_axis_within_one_100_nm_grain_W_per_m_K": {"a": 1.9, "b": 2.8, "c": 3.0}, "frequency_below_which_heat_is_carried_in_100_nm_grains_cm-1": {"50%": 99, "90%": 335}, "percent_of_heat_by_the_lowest_three_branches_in_100_nm_grains": 66, "lattice_thermal_diffusivity_mm2_per_s": 1.1, "isochoric_heat_capacity_MJ_per_m3_K": 2.8, "heat_carriers": {"median_free_path_nm": 9.8, "median_speed_km_per_s": 3.8, "median_lifetime_ps": 2.3, "percent_of_heat_capacity_that_carries_half_the_heat": 0.97}, "frequency_below_which_heat_is_carried_cm-1": {"50%": 90, "90%": 288}, "percent_of_heat_by_frequency_cm-1": {"0 to 100": 57, "100 to 200": 25, "200 to 300": 8, "300 to 400": 2, "400 to 500": 1, "500 to 600": 0, "600 to 700": 0, "700 to 800": 0, "800 to 900": 5, "over 900": 1}, "percent_of_heat_by_branch": {"1": 20, "2": 25, "3": 26, "4": 4, "5": 2, "6": 2, "7 to 36": 21}, "modes_that_carry_the_most_heat": [{"branch": 3, "at": "q = (0, 1/9, 0)", "equivalent_wavevectors": 2, "frequency_cm-1": 59, "speed_km_per_s": 7.8, "lifetime_ps": 7.8, "percent_of_heat": 2.4}, {"branch": 3, "at": "q = (0, 0, 1/9)", "equivalent_wavevectors": 2, "frequency_cm-1": 51, "speed_km_per_s": 7.9, "lifetime_ps": 8.2, "percent_of_heat": 2.2}, {"branch": 3, "at": "q = (1/9, 0, 0)", "equivalent_wavevectors": 2, "frequency_cm-1": 53, "speed_km_per_s": 6.7, "lifetime_ps": 8.5, "percent_of_heat": 1.9}, {"branch": 3, "at": "q = (1/9, 1/9, 0)", "equivalent_wavevectors": 2, "frequency_cm-1": 58, "speed_km_per_s": 7.0, "lifetime_ps": 7.2, "percent_of_heat": 1.7}, {"branch": 3, "at": "q = (1/9, 0, 1/9)", "equivalent_wavevectors": 2, "frequency_cm-1": 59, "speed_km_per_s": 6.8, "lifetime_ps": 7.5, "percent_of_heat": 1.7}, {"branch": 1, "at": "q = (0, 1/9, 0)", "equivalent_wavevectors": 2, "frequency_cm-1": 28, "speed_km_per_s": 3.9, "lifetime_ps": 18, "percent_of_heat": 1.4}, {"branch": 1, "at": "q = (1/9, 0, 0)", "equivalent_wavevectors": 2, "frequency_cm-1": 28, "speed_km_per_s": 3.8, "lifetime_ps": 18, "percent_of_heat": 1.3}, {"branch": 2, "at": "q = (0, 0, 1/9)", "equivalent_wavevectors": 2, "frequency_cm-1": 29, "speed_km_per_s": 4.5, "lifetime_ps": 14, "percent_of_heat": 1.2}], "heat_capacity_weighted_anharmonic_linewidth_percent_of_frequency": 3.9, "cubic_forces_at_classical_thermal_displacements_percent_of_harmonic": 20, "four_phonon_percent_of_heat_carrying_phonons_scattering": 12, "tunnelling_percent_of_conductivity": 17}, "ground_state": {"method": "r²SCAN", "program": "dft", "energy_above_hull_meV_per_atom": 0, "magnetic_order": "none"}, "notes_on_the_results": {"notes": ["The direction of the lowest principal value lies 7° from a.", "The conductivity would be 14% higher without four-phonon scattering, and unchanged in the relaxation-time approximation.", "Our own correction for the longest sound waves, which phono3py's mesh samples poorly, gives 11% of the conductivity.", "Tunnelling isn't calculated again for the mean values without four-phonon scattering, with one isotope of each element and in grains, but is held at 0.55 W/(m K).", "By the fitted force constants, the lowest optical mode at Γ is 136 cm⁻¹, with 72% of its kinetic energy on Ca (44% on Ca2 and 27% on Ca1) and 25% on N (11% on N1); and the lowest mode of the waves that double the cell, at q = (1/2, 0, 1/2), is 66 cm⁻¹, with 56% of its kinetic energy on Ca (51% on Ca2) and 43% on N (22% on N1 and 13% on N2).", "A separate calculation of its harmonic spectrum, by frozen waves, found no imaginary mode at its own wavevectors.", "The remaining notes are on the crystal's structure and ground state.", "At its size, the gap in r²SCAN is typically 20 to 40% too narrow, by our tests, and can be under half the real one."]}, "run_times": {"this_property": ["Drawing of randomly displaced supercells: 2 s on 4 vCPUs (AMD EPYC).", "r²SCAN single point, 118 runs: from 9 s (48 atoms, 9 k-points) to 35 s (60 atoms, 3×3×3 k-mesh) on 16 vCPUs (AMD EPYC), summing to 26 min.", "r²SCAN single point, 28 runs (36 atoms): from 13 s (9 k-points) to 25 s (12 k-points) on 4 vCPUs (AMD EPYC), summing to 9.2 min.", "r²SCAN DFPT permittivity and Born charges with their ground state (12 atoms, 168 k-points, further k-points of its own for the field's response): 26 s on 16 vCPUs (AMD EPYC).", "phono3py and FourPhonon, phonon Boltzmann transport with three-phonon scattering and randomly sampled four-phonon processes, after a fit of force constants to given forces (12 atoms, 729 three-phonon q-points): 8.3 min on 16 vCPUs (AMD EPYC).", "Together these used 10 vCPU-hours."]}}